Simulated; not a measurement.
{"formula": "Sr3Ga2Al4", "space_group": "P-6m2", "property": "Bader charges", "method": {"name": "r²SCAN, with Bader's analysis of the density", "program": "our DFT code", "known_error": "In our tests on over 100 crystals, our DFT code's and VASP's mean charges of an element differed by 0.01 e in the median, and by about 0.3 e at most, in perchlorates, where our DFT code's match a calculation with all the electrons."}, "notes": ["Sites are numbered by element in the order of the structure's list, and are given only where an element's atoms differ by 0.05 e or more.", "A Bader charge is not an oxidation state: in a salt it's usually smaller, and in an alloy it also counts how the atoms share the space.", "Our own script averages the atoms' charges, and gives any maximum of the density on a bond between two like atoms of a non-metal or metalloid to those atoms.", "Electrons between the atoms, as in an electride, count as an atom's unless the density has a maximum there."], "caution": "The crystal's structure or ground state is in some doubt; see the notes after the results.", "values": {"mean_charges_e": {"Sr": 1.37, "Ga": -1.3, "Al": -0.38}, "charges_of_unlike_sites_e": {"Ga1": -0.7, "Ga2": -0.7, "Ga3": -1.91, "Al1": -0.68, "Al2": -0.68, "Al3": -0.68, "Al4": -0.68, "Al5": 0.53}, "mean_basin_volumes_Å3": {"Sr": 21.3, "Ga": 33.8, "Al": 28.5}}, "structure": {"cell": {"a": 4.459, "c": 28.496}, "sites": [["Sr", "2g", 0, 0, 0.0812], ["Sr", "2g", 0, 0, 0.2501], ["Sr", "2g", 0, 0, 0.4156], ["Ga", "1c", "1/3", "2/3", 0], ["Ga", "1e", "2/3", "1/3", 0], ["Ga", "2h", "1/3", "2/3", 0.3329], ["Al", "1d", "1/3", "2/3", 0.5], ["Al", "1f", "2/3", "1/3", 0.5], ["Al", "2h", "1/3", "2/3", 0.1655], ["Al", "2i", "2/3", "1/3", 0.1659], ["Al", "2i", "2/3", "1/3", 0.3328]], "relaxed_in": "r²SCAN", "starting_structure": "a calculated one from the Alexandria database"}, "ground_state": {"method": "r²SCAN", "program": "our DFT code", "energy_above_hull_meV_per_atom": 20, "magnetic_order": "ferrimagnetic", "kind_of_order_is_decided_in_this_method": false}, "notes_on_the_results": {"notes": ["The remaining notes are on the crystal's structure and ground state.", "The crystal's relaxation began in space group P3m1 with 18 atoms in the primitive cell, and ended within 0.03 Å of the higher symmetry of space group P-6m2.", "The magnetic order is undecided, since the lowest states are too close to rank with confidence. DFT often gives a metal weak moments that the real one lacks, so this one's may not be real."]}, "run_times": {"this_property": ["Our DFT code, r²SCAN single point with Bader charges (18 atoms, 242 k-points, spin-polarised): 67 s on 16 vCPUs (Intel Xeon)."]}}